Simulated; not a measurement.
{"title": "H* + H* → H₂(g), at neighbouring atoms of two dimers in one row (Si–H and Si–H) on H-covered Si(001)-2×1, with one Ga atom just under the site", "sort": "recombinative desorption", "process": "epitaxy on Si from the vapour, or its doping, pretreatment or contamination", "equation": "H* + H* → H₂(g)", "surface": "H-covered Si(001)-2×1, with one Ga atom just under the site: rows of dimers, eight to a cell. Each dangling bond bears H. The site is neighbouring atoms of two dimers in one row (Si and Si), which each bear H. In the equation, * marks a group on the surface.", "series": [{"series": "recombinative desorption, as a guest atom changes (reaction: H* + H* → H₂(g); crystal: Si; face: (001)-2×1; cover of the other sites: H; at neighbouring atoms of two dimers in one row (Si–H and Si–H))", "what_changes": "a guest atom", "here": "with one Ga atom just under the site"}, {"series": "recombinative desorption, as the site changes (reaction: H* + H* → H₂(g); crystal: Si; face: (001)-2×1; cover of the other sites: H; a guest atom: with one Ga atom just under the site)", "what_changes": "the site", "here": "at neighbouring atoms of two dimers in one row (Si–H and Si–H)"}, {"series": "recombinative desorption, as the cover of the other sites changes (reaction: H* + H* → H₂(g); crystal: Si; face: (001)-2×1; a guest atom: with one Ga atom just under the site; at neighbouring atoms of two dimers in one row (Si–H and Si–H))", "what_changes": "the cover of the other sites", "here": "H"}, {"series": "recombinative desorption, as the reaction changes (crystal: Si; face: (001)-2×1; cover of the other sites: H; site: neighbouring atoms of two dimers in one row; a guest atom: with one Ga atom just under the site)", "what_changes": "the reaction", "here": "H* + H* → H₂(g), at neighbouring atoms of two dimers in one row (Si–H and Si–H)"}], "method": {"slab": "The slab has 7 atomic layers, and was built at the bulk's r²SCAN+rVV10 lattice constants. Its lowest two layers are held, as is the underside's ending of H. The top's reconstruction and cover were chosen, and weren't tested against others. For this record DFT relaxed all but the 64 held atoms of the slab's 160 (GaSi₁₁₁H₄₈), in a periodic cell of 15.37 by 15.37 Å at 90° (2.36 nm²) that is 25 Å high.", "dft": "Plane-wave PAW DFT in our DFT code, with a cutoff of 510 eV (around which the plane waves fade out), the single k-point (0.25, 0.25), Gaussian smearing of 0.02 eV and a dipole correction. Each gas is one molecule in a box, at the same cutoff. Structures were converged on r²SCAN+rVV10's own forces, to 0.03 eV/Å unless a doubt says otherwise, by our optimiser, in which a learned potential only chooses the next point. Each energy is then a single point with a search for lower electronic states, magnetic ones included. The values in HSE06-D3(BJ), rev-vdW-DF2 and RPBE are such single points on r²SCAN+rVV10's structures, and not those methods' own minima or saddles. RPBE has no dispersion term, so can put a state that dispersion binds, as it does a large adsorbed molecule, far too high.", "search": "Paths were searched with the potential PET-MAD (PET-MAD-S 1.6, learned from r²SCAN without spin), with D3(BJ) added. From 1 choice of reacting atoms it relaxed 95 poses with the bonds half made, tried to climb from 1 of them to saddles, and drove the bonds from 10 other starts, and found 11 paths, repeats included. One of the lowest paths was then tried in DFT. Each saddle has a negative curvature in DFT, and was followed down on both sides. A lower path, or another reaction altogether, may exist.", "zero_point_terms": "They are harmonic, from the vibrations of 11 atoms at and around the reacting bonds, with all the others held. Each is for r²SCAN+rVV10's own states, and needn't suit a method whose value is between others.", "warnings": "The optimiser's points go through the program's interface for dynamics, which can warn of a trajectory's energy whenever the search jumps to an unrelated structure. A real change of electronic state at a given structure shows against its single point, and is then listed as a doubt."}, "known_errors": ["This sort of step missed our check against measurements. Against 6 measured barriers to the desorption of H₂ from Si, Ge and diamond, and of HCl and HBr from Ge, with zero-point terms added and the lowest of our mechanisms for each, r²SCAN+rVV10 was off by 0.33 eV on average (15% of their mean size), and too high in 4. On the same structures the error was 0.34 eV (15%) in HSE06-D3(BJ), 0.43 eV (19%) in rev-vdW-DF2, 0.49 eV (21%) in RPBE. Of 8 differences over 0.3 eV between those cases, r²SCAN+rVV10 had the right sign in 8, and was off by 0.63 eV (39%) on average. Most of the references rest on desorption peaks with an assumed prefactor, and are uncertain by about 15%. The largest misses, on diamond, are each for one mechanism. ", "In 94 random steps of this kind, a second search with two to four times the tries found a path more than 0.1 eV lower, or one with no barrier, in 6, where barriers averaged 1.0 eV. Six slower ones hadn't ended, and neither search can find a mechanism that wasn't among its routes.", "On our structures, mostly of non-metals, VASP's single points repeated 133 of r²SCAN+rVV10's barriers to 0.008 eV on average (1% of their mean size), and 159 reaction energies to 0.012 eV (1%). A finer k-mesh moved such values by under 0.01 eV on average (under 1%), and by 0.17 eV at most.", "Energies are electronic ones, extrapolated to no smearing, with no zero-point, thermal or entropy terms and no spin–orbit coupling. They hold for this slab and coverage, and the slab's size wasn't varied for this case."], "reacting_bonds": {"site_and_mechanism": "the two groups join and leave", "bonds_to_form": ["H159–H160"], "bonds_to_break": ["Si11–H159", "Si15–H160"]}, "outcome": "One saddle was found on the path.", "values": [{"quantity": "barrier", "definition": "The energy of the saddle less that of the surface before the step.", "eV": {"r²SCAN+rVV10": 2.01, "HSE06-D3(BJ)": 1.88, "rev-vdW-DF2": 1.85, "RPBE": 1.91}, "agreement": "The slab's 3 methods with dispersion span 0.16 eV, or 8% of r²SCAN+rVV10's value.", "zero_point_term_to_add_eV": {"r²SCAN+rVV10": -0.12}}, {"quantity": "reverse barrier", "definition": "The energy of the saddle less that of the path's end.", "eV": {"r²SCAN+rVV10": 0.54, "HSE06-D3(BJ)": 0.63, "rev-vdW-DF2": 0.45, "RPBE": 0.53}, "agreement": "The slab's 3 methods with dispersion span 0.18 eV, or 33% of r²SCAN+rVV10's value.", "zero_point_term_to_add_eV": {"r²SCAN+rVV10": -0.04}}, {"quantity": "reaction energy", "definition": "The energy of the products apart less that of the surface before the step. It's negative where the step releases energy. The surface after is the lowest of 3 relaxed forms.", "eV": {"r²SCAN+rVV10": 1.52, "HSE06-D3(BJ)": 1.33, "rev-vdW-DF2": 1.46, "RPBE": 1.35}, "agreement": "The slab's 3 methods with dispersion agree on the sign, and span 0.19 eV, or 12% of r²SCAN+rVV10's value. RPBE, without dispersion, has the same sign as r²SCAN+rVV10.", "zero_point_term_to_add_eV": {"r²SCAN+rVV10": -0.13}}, {"quantity": "reaction energy before anything leaves", "definition": "The energy of the path's end less that of the surface before the step.", "eV": {"r²SCAN+rVV10": 1.46, "HSE06-D3(BJ)": 1.25, "rev-vdW-DF2": 1.4, "RPBE": 1.38}, "agreement": "The slab's 3 methods with dispersion agree on the sign, and span 0.21 eV, or 14% of r²SCAN+rVV10's value. RPBE, without dispersion, has the same sign as r²SCAN+rVV10.", "zero_point_term_to_add_eV": {"r²SCAN+rVV10": -0.08}}, {"quantity": "desorption energy of what leaves", "definition": "The energy of the products apart less that of the path's end. It includes the surface's relaxation afterwards, and no barrier to it was searched for.", "eV": {"r²SCAN+rVV10": 0.05, "HSE06-D3(BJ)": 0.08, "rev-vdW-DF2": 0.06, "RPBE": -0.02}, "agreement": "The slab's 3 methods with dispersion agree on the sign, and span 0.03 eV.", "zero_point_term_to_add_eV": {"r²SCAN+rVV10": -0.05}}], "rate_constants": {"about": "log₁₀ of rates in s⁻¹ over one saddle at one site, by harmonic transition-state theory. Each takes its method's energies, and r²SCAN+rVV10's quantum vibrations of the atoms that the zero-point terms cover, with those under 50 cm⁻¹ raised to that. The spread is that of the methods with dispersion. It isn't the whole error, since tunnelling, other paths, anharmonic motion and the other atoms' entropy are left out. None is given where a barrier is too low for the theory, or from a molecule that the method binds by under 3kT. They haven't been checked against measurements, and aren't rates of growth or etching.", "tables": [{"of": "From the surface before the step over the saddle.", "rates": [{"celsius": 400, "log10_per_second": {"r²SCAN+rVV10": -1.2, "HSE06-D3(BJ)": -0.2, "rev-vdW-DF2": 0.0, "RPBE": -0.4}, "spread_in_decades": 1.2}, {"celsius": 600, "log10_per_second": {"r²SCAN+rVV10": 2.1, "HSE06-D3(BJ)": 2.8, "rev-vdW-DF2": 3.1, "RPBE": 2.7}, "spread_in_decades": 1.0}, {"celsius": 800, "log10_per_second": {"r²SCAN+rVV10": 4.2, "HSE06-D3(BJ)": 4.8, "rev-vdW-DF2": 5.0, "RPBE": 4.7}, "spread_in_decades": 0.8}, {"celsius": 1000, "log10_per_second": {"r²SCAN+rVV10": 5.7, "HSE06-D3(BJ)": 6.1, "rev-vdW-DF2": 6.3, "RPBE": 6.1}, "spread_in_decades": 0.6}]}]}, "notes": ["HSE06-D3(BJ)'s values are less sure, since the program warned of the surface before the step and the saddle (gap may close, dispersion reference change)."], "states": {"about": "All of these are r²SCAN+rVV10's, unless a key names another method. An atom's number is its place in the cell, and a bonded neighbour is any atom within about 1.3 times the sum of the covalent radii, which at a saddle can be a mere contact. Energies count from the surface before the step, with any arriving gas far away. An imaginary wavenumber is from DFT's curvature along a direction that the optimiser's model gave, so its size is a lower limit. Stiff vibrations are the harmonic ones above 1300 cm⁻¹, of the atoms around the reacting bonds alone. Bader's charges are left out where their basins were doubtful, and on a slab with covalent bonds between like atoms, where their signs can mislead. Löwdin's are on another scale, and are too positive by the electrons that their orbitals miss, as their mean shows. Atoms' moments are Hirshfeld's. A slab's gap and edges are those of the whole thin slab at its k-points, surface states and underside included, so they aren't the material's own. Those points omit Γ, so they can overstate even the slab's gap, and serve only to compare states. Where a molecule has no bound empty level, its LUMO is a state of its box. The dipole is the whole cell's, and is positive where its positive end is on top.", "in_order": [{"state": "the surface before the step", "is": "a minimum", "energy_eV": 0.0, "lengths_Å": {"H159–H160": 3.65, "Si11–H159": 1.49, "Si15–H160": 1.49}, "stiff_vibrations_per_cm": [2152, 2157, 2158, 2164], "bonded_neighbours_Å": {"Si11": "H159 1.49, Si12 2.39, Si27 2.39, Ga23 2.46", "Si15": "H160 1.49, Si31 2.38, Si27 2.38, Si16 2.40", "H159": "Si11 1.49", "H160": "Si15 1.49"}, "loewdin_charges_e": {"Si11": 0.18, "Si15": 0.16, "H159": -0.04, "H160": -0.04, "mean of all atoms": 0.04}, "moments_muB": {"cell": 1.0, "Si7": 0.15, "Si11": 0.13, "Ga23": 0.11}, "gap_eV": {"r²SCAN+rVV10": 0.2, "HSE06-D3(BJ)": 0.47}, "band_edges_from_the_vacuum_eV": {"r²SCAN+rVV10": {"highest_filled": -5.29, "lowest_empty": -5.09}, "HSE06-D3(BJ)": {"highest_filled": -5.51, "lowest_empty": -5.04}}, "dipole_e_Å": 0.21}, {"state": "the path's start", "is": "a minimum", "energy_eV": 0.0, "lengths_Å": {"H159–H160": 3.66, "Si11–H159": 1.49, "Si15–H160": 1.49}}, {"state": "the saddle", "is": "a saddle", "energy_eV": 2.01, "lengths_Å": {"H159–H160": 0.92, "Si11–H159": 1.95, "Si15–H160": 1.94}, "angles_deg": {"Si11–H159–H160": 134, "Si15–H160–H159": 133}, "imaginary_wavenumber_per_cm": 908, "stiff_vibrations_per_cm": [1588, 2156, 2160], "bonded_neighbours_Å": {"Si11": "Si27 2.32, Si12 2.40, Ga23 2.40", "Si15": "Si27 2.32, Si31 2.37, Si16 2.40", "H159": "H160 0.92", "H160": "H159 0.92"}, "loewdin_charges_e": {"Si11": 0.08, "Si15": 0.08, "H159": 0.01, "H160": 0.02, "mean of all atoms": 0.04}, "moments_muB": {"cell": 1.0, "Si15": 0.19, "Si39": 0.17}, "gap_eV": {"r²SCAN+rVV10": 0.29, "HSE06-D3(BJ)": 0.6}, "dipole_e_Å": 0.18}, {"state": "the path's end", "is": "a minimum", "energy_eV": 1.46, "lengths_Å": {"H159–H160": 0.74, "Si11–H159": 3.19, "Si15–H160": 3.33}, "stiff_vibrations_per_cm": [2160, 2164, 4369], "bonded_neighbours_Å": {"Si11": "Ga23 2.32, Si27 2.33, Si12 2.38", "Si15": "Si27 2.34, Si31 2.34, Si16 2.39", "H159": "H160 0.74", "H160": "H159 0.74"}, "loewdin_charges_e": {"Si11": 0.2, "Si15": 0.03, "H159": 0.04, "H160": 0.03, "mean of all atoms": 0.04}, "moments_muB": {"cell": 1.0, "Si15": 0.58}, "gap_eV": {"r²SCAN+rVV10": 1.06, "HSE06-D3(BJ)": 1.39}, "dipole_e_Å": 0.25}, {"state": "the surface after the step", "is": "a minimum", "stiff_vibrations_per_cm": [2161, 2164], "bonded_neighbours_Å": {"Si11": "Ga23 2.31, Si27 2.33, Si12 2.38", "Si15": "Si27 2.34, Si31 2.34, Si16 2.39"}, "loewdin_charges_e": {"Si11": 0.19, "Si15": 0.03, "mean of all atoms": 0.04}, "moments_muB": {"cell": 1.0, "Si15": 0.59}, "gap_eV": {"r²SCAN+rVV10": 1.08, "HSE06-D3(BJ)": 1.41}, "band_edges_from_the_vacuum_eV": {"r²SCAN+rVV10": {"highest_filled": -5.1, "lowest_empty": -4.03}, "HSE06-D3(BJ)": {"highest_filled": -5.27, "lowest_empty": -3.86}}, "dipole_e_Å": 0.23}, {"state": "the leaving gas", "is": "a molecule of H₂", "lengths_Å": {"H159–H160": 0.74}, "stiff_vibrations_per_cm": [4429], "bonded_neighbours_Å": {"H159": "H160 0.74", "H160": "H159 0.74"}, "loewdin_charges_e": {"H159": 0.04, "H160": 0.04, "mean of all atoms": 0.04}, "homo_lumo_gap_eV": {"r²SCAN+rVV10": 10.91, "HSE06-D3(BJ)": 11.49}}]}, "structures": {"about": "Positions in Å of the reacting groups and the atoms that hold them, with the vacuum along +z. The slab is periodic in its plane, so two bonded atoms may be printed a cell apart. The minima and saddles are r²SCAN+rVV10's.", "the path's start": "Si11 8.49 7.72 15.11; Si12 10.87 7.69 15.02; Si15 8.42 11.52 14.99; Si16 10.82 11.53 14.99; Ga23 7.75 5.76 13.82; Si27 7.81 9.57 13.77; Si31 7.80 13.45 13.76; H159 8.01 7.86 16.52; H160 7.88 11.52 16.38", "the saddle": "Si11 8.47 7.81 14.94; Si12 10.86 7.74 14.99; Si15 8.45 11.40 14.90; Si16 10.85 11.50 14.96; Ga23 7.66 5.74 14.02; Si27 7.83 9.59 13.58; Si31 7.78 13.41 13.84; H159 8.21 9.17 16.31; H160 8.19 10.09 16.31", "the path's end": "Si11 8.56 7.56 14.59; Si12 10.91 7.69 14.97; Si15 8.46 11.47 14.91; Si16 10.86 11.52 14.97; Ga23 7.58 5.55 13.95; Si27 7.81 9.58 13.70; Si31 7.80 13.40 13.76; H159 8.23 8.53 17.61; H160 8.20 9.24 17.38"}, "run_times": ["relaxations with the learned potential PET-MAD and D3(BJ) (160 atoms): 31 s on 8 vCPUs (Intel Xeon).", "search for the step's paths with the learned potential PET-MAD and D3(BJ) (160 atoms): 777 s on 16 vCPUs (AMD EPYC).", "r²SCAN+rVV10 relaxation in our DFT code, with the learned potential PET-MAD choosing the steps, 8 runs (158 to 162 atoms): 185 to 2,709 s each on 16 vCPUs (AMD EPYC, Intel Xeon).", "r²SCAN+rVV10 single point in our DFT code, with a search for lower electronic states, 9 runs (158 to 160 atoms): 122 to 737 s each on 16 vCPUs (AMD EPYC, Intel Xeon).", "r²SCAN+rVV10 search for saddles and their ends in our DFT code, with the learned potential PET-MAD choosing the steps (160 atoms): 1,800 s on 16 vCPUs (AMD EPYC).", "r²SCAN+rVV10 relaxation of a molecule in our DFT code, with the learned potential PET-MAD choosing the steps (2 atoms): 19 s on 8 vCPUs (AMD EPYC).", "r²SCAN+rVV10 single point of a molecule in our DFT code, with a search for lower electronic states (2 atoms): 82 s on 8 vCPUs (Intel Xeon).", "rev-vdW-DF2 single point of a molecule in our DFT code, with a search for lower electronic states (2 atoms): 13 s on 8 vCPUs (Intel Xeon).", "RPBE single point of a molecule in our DFT code, with a search for lower electronic states (2 atoms): 11 s on 8 vCPUs (AMD EPYC).", "HSE06-D3(BJ) single point of a molecule in our DFT code, with a search for lower electronic states (2 atoms): 18 s on 8 vCPUs (AMD EPYC).", "rev-vdW-DF2 single point in our DFT code, with a search for lower electronic states (160 atoms): 522 s on 16 vCPUs (Intel Xeon).", "RPBE single point in our DFT code, with a search for lower electronic states (160 atoms): 204 s on 16 vCPUs (Intel Xeon).", "HSE06-D3(BJ) single point in our DFT code, with a search for lower electronic states (160 atoms): 25 s on one H200.", "rev-vdW-DF2 single points on 3 structures in our DFT code, with a search for lower electronic states (160 atoms): 449 s on 16 vCPUs (AMD EPYC).", "RPBE single points on 3 structures in our DFT code, with a search for lower electronic states (160 atoms): 470 s on 16 vCPUs (AMD EPYC).", "HSE06-D3(BJ) single points on 3 structures in our DFT code, with a search for lower electronic states (160 atoms): 72 s on one H200.", "r²SCAN+rVV10 force constants by finite differences in our DFT code, 4 runs (158 to 160 atoms): 1,696 to 2,138 s each on 16 vCPUs (AMD EPYC).", "r²SCAN+rVV10 force constants by finite differences in our DFT code (2 atoms): 81 s on 8 vCPUs (Intel Xeon)."]}